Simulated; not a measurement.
{"guest": "B", "face": "TaSi₂(10-12)", "about": "B in place of Ta, from the face inwards. That bears on whether it gathers at the face of a growing film of TaSi2, or is buried in it. The face was cut from the crystal with a = 4.80, c = 6.59 Å, with Si outermost.", "method": "Plane-wave PAW DFT in VASP 6.6.1, with its usual datasets at 450 eV. rev-vdW-DF2 made the structures, from the proposals of the learned potential PET-MAD. RPBE, BEEF-vdW and r²SCAN+rVV10 are single points on those, with all lengths scaled to each one's own lattice. The face is an ideal one, in a small cell with no other defect, and energies are electronic unless they say otherwise. The slab is Ta24Si52, 10.2 Å thick with its lowest 24 atoms held, in a cell of 1.02 nm² by 23.9 Å. Its k-mesh is 2×2 shifted for structures and 4×3 shifted for energies, which are extrapolated from a Gaussian smearing of 0.2 eV, and have a dipole correction. The slab's runs have no spin, and each state was tested for a magnet from one start in rev-vdW-DF2. As the clean slab relaxed, an atom moved by 0.37 Å from the ideal cut. Against rev-vdW-DF2's, lengths are +0.6% in RPBE, +0.0% in BEEF-vdW, -0.5% in r²SCAN+rVV10. The guest is counted from BH3 less 3/2 H2, in the gas, and the atom that it replaces from solid Ta, which needn't be in equilibrium with this compound.", "search": "One Ta atom was replaced in each of 4 of its planes. At each site, PET-MAD relaxed 32 starts up to 1.5 Å off the site, and DFT the lowest one or two that stayed within 2.4 Å of it and left the other atoms on theirs. Any structure in which whole planes of the film had slid was set aside, even if lower, since these values are for the unfaulted film. The guest may be lower between the atoms, on top of the face, or where a neighbour has filled the site, none of which is sought here, and nor is any barrier.", "known_errors": ["Our check against measurements, mostly quoted ones, had only lone atoms in pure metals, with no halogen and only two on a lattice site. It added the interstitials' zero-point energies. For the deepest H's energy against the enthalpy of solution in the bulk, in 14 cases (H), rev-vdW-DF2 was off by a mean 0.11 eV (24% of their mean size), and by 21% in the changes between them, which met our mark. The first figure is 42% in RPBE, 52% in BEEF-vdW and 23% in r²SCAN+rVV10. For the face's state against the deepest, beside the enthalpy of segregation, in 15 cases (C, S, Si and H), rev-vdW-DF2 was off by a mean 0.29 eV (23% of their mean size), and by 56% in the changes between them, which missed our mark. The first figure is 25% in RPBE, 25% in BEEF-vdW and 30% in r²SCAN+rVV10. Those on a lattice site were off by 0.70 eV (50%) and 0.75 eV (79%), against measurements that we had marked beforehand as weak.", "In random samples, the differences between a case's states and tops moved by a mean 0.01 eV (1% of their mean size) and at most 0.10 eV, in 174 cases, with two more k-points each way in rev-vdW-DF2. Lone atoms' formation energies then moved by a mean 0.01 eV (1% of their mean size) and at most 0.14 eV, in 171 cases. The Bader charges' grid wasn't tested.", "Our DFT code, a second code with its own datasets, differed on the energies between states and tops by a mean 0.02 eV (1% of their mean size) and at most 0.14 eV, in 122 cases, and in r²SCAN+rVV10 by a mean 0.02 eV (1% of their mean size) and at most 0.15 eV, in 122 cases. It didn't repeat the formation energies.", "On lattice sites, a larger slab moved those differences in rev-vdW-DF2 by a mean 0.11 eV (13% of their mean size) and at most 0.53 eV, in 18 cases, and the formation energies by a mean 0.09 eV (5% of their mean size) and at most 0.59 eV, in 20 cases.", "Between the atoms, a larger slab moved those differences in rev-vdW-DF2 by a mean 0.08 eV (4% of their mean size) and at most 0.37 eV, in 9 cases, and the formation energies by a mean 0.05 eV (4% of their mean size) and at most 0.20 eV, in 9 cases.", "With three times the starts, on the same potential, 1 of 119 states and 1 of 15 tops were new or over 0.05 eV lower."], "sites": [{"site_under_the_outermost_atoms_Å": 0.8, "the_guest_lies": "beside or over the vacancy, rather than in it", "formation_energy_eV": {"rev-vdW-DF2": 1.97, "RPBE": 2.29, "BEEF-vdW": 2.24, "r²SCAN+rVV10": 2.41, "range": "0.44 eV, 20% of their mean size", "signs": "agree"}, "energy_over_that_at_4.2_Å_eV": {"rev-vdW-DF2": -1.63, "RPBE": -1.55, "BEEF-vdW": -1.69, "r²SCAN+rVV10": -1.67, "range": "0.14 eV, 9% of their mean size", "signs": "agree"}, "in_rev-vdW-DF2": {"move_off_the_site_Å": 1.09, "height_over_the_clean_face's_outermost_atoms_Å": -1.01, "nearest_neighbours_Å": {"Si": [2.02, 2.03, 2.03, 2.11]}, "bader_charge_e": -1.55, "largest_move_of_a_film_atom_Å": 1.27, "it_and_its_neighbours_Å": "B 0.00 0.00 -1.01; Si 1.55 1.24 -1.39; Si -1.41 1.32 -0.40; Si 1.53 -0.96 -0.06; Si 0.05 -1.92 -1.88"}}, {"site_under_the_outermost_atoms_Å": 1.2, "the_guest_lies": "beside or over the vacancy, rather than in it", "formation_energy_eV": {"rev-vdW-DF2": 2.28, "RPBE": 2.58, "BEEF-vdW": 2.53, "r²SCAN+rVV10": 2.67, "range": "0.39 eV, 16% of their mean size", "signs": "agree"}, "energy_over_that_at_4.2_Å_eV": {"rev-vdW-DF2": -1.33, "RPBE": -1.26, "BEEF-vdW": -1.4, "r²SCAN+rVV10": -1.41, "range": "0.15 eV, 11% of their mean size", "signs": "agree"}, "in_rev-vdW-DF2": {"move_off_the_site_Å": 1.11, "height_over_the_clean_face's_outermost_atoms_Å": -1.7, "nearest_neighbours_Å": {"Si": [2.01, 2.22, 2.33, 2.41], "Ta": [2.42]}, "bader_charge_e": -0.94, "largest_move_of_a_film_atom_Å": 0.64, "it_and_its_neighbours_Å": "B 0.00 0.00 -1.70; Si 0.02 1.43 -3.12; Si -2.22 -0.17 -1.77; Si -1.08 1.11 0.03; Si 2.40 -0.10 -1.91; Ta 1.22 1.90 -0.85"}}, {"site_under_the_outermost_atoms_Å": 3.3, "the_guest_lies": "beside or over the vacancy, rather than in it", "formation_energy_eV": {"rev-vdW-DF2": 2.67, "RPBE": 2.91, "BEEF-vdW": 2.95, "r²SCAN+rVV10": 3.06, "range": "0.39 eV, 13% of their mean size", "signs": "agree"}, "energy_over_that_at_4.2_Å_eV": {"rev-vdW-DF2": -0.94, "RPBE": -0.93, "BEEF-vdW": -0.99, "r²SCAN+rVV10": -1.02, "range": "0.09 eV, 9% of their mean size", "signs": "agree"}, "in_rev-vdW-DF2": {"move_off_the_site_Å": 1.18, "height_over_the_clean_face's_outermost_atoms_Å": -3.23, "nearest_neighbours_Å": {"Si": [2.04, 2.05, 2.12, 2.16]}, "bader_charge_e": -1.35, "largest_move_of_a_film_atom_Å": 1.06, "it_and_its_neighbours_Å": "B 0.00 0.00 -3.23; Si 1.26 0.34 -1.66; Si -1.59 -0.96 -2.35; Si -1.26 1.42 -4.18; Si 0.07 -0.45 -5.34"}}, {"site_under_the_outermost_atoms_Å": 4.2, "the_guest_lies": "beside or over the vacancy, rather than in it", "formation_energy_eV": {"rev-vdW-DF2": 3.61, "RPBE": 3.84, "BEEF-vdW": 3.94, "r²SCAN+rVV10": 4.08, "range": "0.47 eV, 12% of their mean size", "signs": "agree"}, "in_rev-vdW-DF2": {"move_off_the_site_Å": 1.27, "height_over_the_clean_face's_outermost_atoms_Å": -3.73, "nearest_neighbours_Å": {"Si": [2.0, 2.28, 2.34], "Ta": [2.39]}, "bader_charge_e": -0.95, "largest_move_of_a_film_atom_Å": 0.42, "it_and_its_neighbours_Å": "B 0.00 0.00 -3.73; Si 1.81 -0.64 -3.19; Si -1.06 -1.62 -4.94; Si -0.91 -1.64 -2.34; Ta 0.24 0.38 -1.39"}}], "doubts": ["Some of these results are doubtful; see the notes after them."], "notes_on_the_results": {"doubts": ["The state at 0.8 Å has one of the film's atoms 1.3 Å off its site, so its energy includes that rearrangement.", "The state at 0.8 Å isn't the lowest that was found. A structure with the guest over 2.4 Å from the site lies 0.82 eV lower, in rev-vdW-DF2 on the structures' mesh, and such structures weren't sought for themselves.", "The state at 1.2 Å isn't the lowest that was found. A structure with the guest over 2.4 Å from the site lies 1.10 eV lower, in rev-vdW-DF2 on the structures' mesh, and such structures weren't sought for themselves.", "The state at 3.3 Å isn't the lowest that was found. A structure with the guest over 2.4 Å from the site lies 0.49 eV lower, in rev-vdW-DF2 on the structures' mesh, and such structures weren't sought for themselves.", "The state at 4.2 Å isn't the lowest that was found. A structure with the guest over 2.4 Å from the site lies 0.66 eV lower, in rev-vdW-DF2 on the structures' mesh, and such structures weren't sought for themselves."]}, "run_times": ["rev-vdW-DF2 single points on a crystal at several volumes in VASP, 2 runs (1 to 9 atoms): 398 to 716 s each on 16 vCPUs (AMD EPYC).", "RPBE single points on a crystal at several volumes in VASP, 2 runs (1 to 9 atoms): 25 to 119 s each on 16 vCPUs (AMD EPYC).", "BEEF-vdW single points on a crystal at several volumes in VASP, 2 runs (1 to 9 atoms): 386 to 758 s each on 16 vCPUs (AMD EPYC).", "r²SCAN+rVV10 single points on a crystal at several volumes in VASP, 2 runs (1 to 9 atoms): 97 to 454 s each on 16 vCPUs (AMD EPYC).", "a search with the learned potential PET-MAD, 5 runs (76 atoms): 58 to 73 s each on 16 vCPUs (AMD EPYC, Intel Xeon).", "rev-vdW-DF2 relaxation of a slab in VASP, with the learned potential PET-MAD choosing the steps, 14 runs (76 atoms): 447 to 1,146 s each on 16 vCPUs (AMD EPYC, Intel Xeon).", "rev-vdW-DF2 single point on a slab in VASP, with Bader's charges by critic2, 6 runs (76 atoms): 494 to 566 s each on 16 vCPUs (AMD EPYC, Intel Xeon).", "RPBE, BEEF-vdW and r²SCAN+rVV10 single points on a slab in VASP, 5 runs (76 atoms): 1,658 to 2,893 s each on 16 vCPUs (AMD EPYC, Intel Xeon).", "rev-vdW-DF2 test for spin in VASP, 5 runs (76 atoms): 610 to 1,062 s each on 16 vCPUs (AMD EPYC, Intel Xeon).", "rev-vdW-DF2 relaxation of a molecule, and its single points in four functionals, in VASP, 2 runs (2 to 4 atoms): 132 to 462 s each on 16 vCPUs (AMD EPYC)."]}